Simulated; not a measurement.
{"formula": "FrV2SbO8", "space_group": "P-3", "property": "relaxed structure and formation energy", "method": {"name": "r²SCAN", "program": "dft", "known_error": "On oxides and halides in our tests, it missed measured formation enthalpies by 0.07 eV per atom and volumes by 1% on average."}, "notes": ["DFT took every step of the relaxation. No distortion of lower symmetry was looked for, except any that an order of spins or orbitals brings, so the crystal may be unstable against one.", "The values with spin–orbit coupling rest on a further run, with no atom moved. All the others leave it out.", "The hull is built from a list of measured and predicted phases of these elements, in the same method. Most of those were relaxed by a learned potential and then loosely by DFT, which in a few left the potential's cell as it was.", "A label such as O1 counts that element's sites, in the structure's order.", "Nearly all the compounds of Fr from which the hull is built are copies of like elements' compounds, so a missing competing phase is likelier than usual.", "Francium has no stable isotope, so this crystal is radioactive.", "In our tests on thirteen oxides of pentavalent V, the gap in r²SCAN was from 13% narrower than the measured one to 30% wider, and more often wider."], "values": {"formation_energy_eV_per_atom": -2.252, "energy_above_hull_meV_per_atom": 0, "band_gap_eV": 3.29, "gap_is_direct": false, "least_direct_gap_eV": 3.41, "density_g_per_cm3": 4.43, "volume_Å3_per_atom": 17.96, "magnetic_order": "none", "formation_energy_with_spin_orbit_eV_per_atom": -2.248, "band_gap_with_spin_orbit_eV": 3.27, "least_direct_gap_with_spin_orbit_eV": 3.4, "dimensions_of_bonding": 3, "is_polar": false, "nearest_neighbours_Å": {"V–O": 1.61, "Sb–O": 1.97, "Fr–O": 3.26}, "neighbours": {"Fr": "12 O (6 at 3.26 and 6 at 3.54 Å)", "V": "4 O (1 at 1.61 and 3 at 1.75 Å) [VO₄ tetrahedron]", "Sb": "6 O at 1.97 Å [SbO₆ octahedron]", "O1": "1 V at 1.61 Å and 3 Fr at 3.26 Å", "O2": "1 V at 1.75 Å, 1 Sb at 1.97 Å (V–O–Sb 143°) and 1 Fr at 3.54 Å"}, "shortest_distances_of_other_pairs_Å": {"V–Sb": 3.52}, "lowest_mixture_of_other_formulas": [{"formula": "FrV3O8", "space_group": "P2_1/m", "share_of_atoms": 0.6, "formation_energy_eV_per_atom": -2.526, "structure_is_by_analogy": true}, {"formula": "Fr2Sb4O11", "space_group": "C2/m", "share_of_atoms": 0.283, "formation_energy_eV_per_atom": -1.664, "structure_is_by_analogy": true}, {"formula": "VSbO5", "space_group": "C2/c", "share_of_atoms": 0.117, "formation_energy_eV_per_atom": -1.981, "structure_is_from": "Alexandria"}], "energy_above_that_mixture_meV_per_atom": -34}, "structure": {"cell": {"a": 5.362, "c": 8.655}, "sites": [["Fr", "1a", 0, 0, 0], ["V", "2d", "1/3", "2/3", 0.306], ["Sb", "1b", 0, 0, 0.5], ["O", "2d", "1/3", "2/3", 0.1195], ["O", "6g", 0.069, 0.3242, 0.3658]], "relaxed_in": "r²SCAN", "before_relaxation": {"source": "a guess, made by putting other elements into another crystal's structure, with its cell estimated from like compounds, by learned potentials and a fit to DFT's volumes", "space_group": "P-3", "cell": {"a": 5.368, "c": 8.509}, "sites": [["Fr", "1a", 0, 0, 0], ["V", "2d", "1/3", "2/3", 0.3006], ["Sb", "1b", 0, 0, 0.5], ["O", "2d", "1/3", "2/3", 0.1079], ["O", "6g", 0.0612, 0.3228, 0.3622]]}}, "notes_on_the_results": {"notes": ["Through its 4 O, V shares corners with 3 Sb. Through its 6 O, Sb shares corners with 6 V. That count leaves out Fr.", "The formation energy is relative to bcc Fr (a calculated form, as the solid has never been made), bcc V, rhombohedral Sb and O₂ molecules.", "Another structure of this formula, one built by analogy with a form of CsV₂SbO₈, in space group P2_1/c, lies 1 meV per atom above the crystal, which counts as a tie, and its volume is about 6% smaller.", "The relaxed crystal is itself among the listed phases, one built by analogy with a form of CsV₂SbO₈.", "No moments survive from a start with parallel spins.", "The band gap is indirect, from A to a point near k = (0.67, −0.33, 0.35). The least direct gap lies at a point near k = (0.61, −0.37, 0.23). Here k is in the reciprocal axes of the conventional cell."]}, "run_times": {"relaxation_and_ground_state": ["r²SCAN single point, 3 runs (12 atoms): from 12 s (36 k-points) to 33 s (48 k-points, spin-polarised) on 4 vCPUs (Intel Xeon), summing to 61 s.", "r²SCAN relaxation (12 atoms, 48 k-points, 8 steps): 71 s on 4 vCPUs (Intel Xeon).", "r²SCAN single point with band energies, 3 runs (12 atoms, 48 k-points): from 24 s (bands at 53 k-points) to 26 s (bands at 36 k-points) on 4 vCPUs (Intel Xeon), summing to 75 s.", "r²SCAN+SOC single point with band energies (12 atoms, 36 k-points, bands at 11 k-points): 23 s on 16 vCPUs (Intel Xeon).", "Together these used 20 vCPU-minutes."]}}